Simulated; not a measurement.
{"formula": "K2TlPu3O12", "space_group": "R-3m", "property": "band gap", "method": {"name": "HSE06, without phonons or spin–orbit coupling", "program": "dft", "known_error": "We have no test on such magnets, and in our tests on four magnetic dioxides of actinides HSE06 missed the measured gap by 0.3 eV on average."}, "notes": ["Spin–orbit coupling, which is left out, splits a partly filled f shell, and may change this gap markedly.", "Coordinates of k are in the reciprocal axes of the conventional cell.", "The remaining notes are on the crystal's structure and ground state.", "A partly filled 5f shell has several states in r²SCAN, and a calculation can end in one that is up to 0.1 eV per atom above the lowest, with another gap and another ranking of the magnetic orders.", "r²SCAN puts the filled 5f levels of plutonium too high and the empty ones too low, so the real gap may be much wider than r²SCAN's, as it was by 1.5 to 2 eV in our tests of three dioxides.", "r²SCAN can choose the wrong magnetic order, or give one to a crystal that really has none."], "caution": "The crystal's structure or ground state is in some doubt; see the notes after the results.", "values": {"band_gap_eV": 2.11, "gap_type": "direct", "valence_top_at": "zone-boundary point k = (0, 0, 1.5)", "conduction_bottom_at": "zone-boundary point k = (0, 0, 1.5)", "least_direct_gap_eV": 2.11, "band_gap_with_spin_orbit_eV": null}, "structure": {"cell": {"a": 7.888, "c": 17.374}, "sites": [["K", "6c", 0, 0, 0.3889], ["Tl", "3a", 0, 0, 0], ["Pu", "9d", 0.5, 0, 0.5], ["O", "18h", 0.1299, 0.8701, 0.1422], ["O", "18h", 0.1313, 0.8687, 0.734]], "relaxed_in": "r²SCAN", "starting_structure": "a calculated one from the Alexandria database"}, "ground_state": {"method": "r²SCAN", "program": "dft", "energy_above_hull_meV_per_atom": 88, "band_gap_eV": 1.15, "band_gap_with_spin_orbit_eV": 0.85, "magnetic_order": "ferrimagnetic", "kind_of_order_is_decided_in_this_method": false}, "notes_on_the_results": {"notes": ["Both edges belong to the majority spin.", "The conduction bands are as low at Γ, to within 0.01 eV.", "HSE06 with spin–orbit coupling isn't set up here for magnets. The change that the coupling makes in r²SCAN would leave a gap of 1.81 eV, but what it does to this partly filled shell there needn't hold in HSE06.", "The remaining notes are on the crystal's structure and ground state.", "The ground state's moments on plutonium are the spins alone, without the orbital moments that spin–orbit coupling brings. The real moments on plutonium, and their order, may be quite different, or they may vanish.", "The magnetic order is undecided, since the lowest states are too close to rank with confidence."]}, "run_times": {"this_property": ["HSE06 single point with band energies, 2 runs (18 atoms, 3×3×3 k-mesh, bands at 5 k-points, spin-polarised): 5.2 to 6.2 min each on 16 vCPUs (Intel Xeon).", "PBEsol+U single point, 2 runs (18 atoms, 2×2×2 k-mesh, spin-polarised): 35 to 36 s each on 4 vCPUs (Intel Xeon).", "PBEsol+U search for the lowest filling of the orbitals (18 atoms, 2×2×2 k-mesh, spin-polarised, light settings): 31 s on 4 vCPUs (Intel Xeon).", "Together these used 3.2 vCPU-hours."]}}